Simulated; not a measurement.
{"material": "amorphous Al₆₆Ca₂₀Si₁₄ oxynitride with 17% N", "family": "silicate glasses and oxynitrides", "design": {"base": "Al", "second": "Si", "second_percent": 14, "third": "Ca", "third_percent": 20, "fourth": null, "fourth_percent": 0, "nitrogen": 17}, "nominal_atomic_percent": {"Al": 28.03, "Ca": 8.49, "N": 9.78, "O": 47.75, "Si": 5.95}, "method": "One cell of this glass, which learned potentials quenched from the melt and DFT then relaxed. One cell's values scatter about the glass's. Springs kept the hot anions from pairing. So fast a quench leaves more disorder than a real glass has, and the composition may really crystallise or unmix. VASP then calculated the cells in r²SCAN+rVV10 at one k-point, without spin. A cell counts as relaxed if no force is over 0.15 eV/Å. A learned potential proposes how the ions follow a strain or a field, and directions in which it slides are pinned. That can leave one cell's modulus a fifth too high. The moduli are Voigt's averages, an upper bound. Neighbours are counted within 1.32 times the cation's usual distance to its three nearest anions, and their means are over the cations. The mean bond length averages each kind of bond's median. The formation energy is from the elements' crystals and molecules, whose runs had their own cutoff and k-meshes, with no correction. The electrons' responses are plain r²SCAN's. The spectrum is of independent electrons on a finer mesh, with the empty bands raised by HSE06's shift. Tauc's line is fitted where α is 30,000 to 200,000 per cm, and no gap is given where it ends well below the cells' lowest transitions. The index is at 633 nm, from ε∞ in a finite field, with that spectrum's dispersion.", "check_against_measurements": {"summary": "Against measurements on dense films and bulk glasses of oxides and oxynitrides, this method's mean error, and its root-mean-square error in a change, were: density 1% low and 5% (45 cases); Young's modulus 18% low and 21% (29 cases); index 1% high and 3% (34 cases); dielectric constant κ 3% low and 37% (76 cases); Tauc gap 13% low and 23% (31 cases, and 1 with no value). Over amorphous materials of all sorts, they were 1% high and 2% for 50 bond lengths, and 1% high and 13% for 53 coordination numbers. No formation energy or thermal conductivity was compared.", "properties": {"density": {"bar": "met", "least_change_taken_as_resolved": "12%"}, "Young's modulus": {"bar": "missed, with an error in a change of 21% (23% among films), against a bar of 11% and 64% for predicting no change", "least_change_taken_as_resolved": "26%"}, "refractive index": {"bar": "missed, with an error in a change of 4.1% among films, against a bar of 3.5% and 19% for predicting no change", "least_change_taken_as_resolved": "7%"}, "dielectric constant κ": {"bar": "missed, with an error in a change of 37% (45% among films), against a bar of 15% and 90% for predicting no change", "least_change_taken_as_resolved": "57%"}, "Tauc gap": {"bar": "missed, with an error in a change of 23%, against a bar of 9% and 39% for predicting no change", "least_change_taken_as_resolved": "26%"}, "mean bond length": {"bar": "missed, with an error in a change of 2.7% among films, against a bar of 2% and 22% for predicting no change", "least_change_taken_as_resolved": "4%"}, "mean coordination number": {"bar": "missed, with an error in a change of 13% (15% among films), against a bar of 10% and 69% for predicting no change", "least_change_taken_as_resolved": "17%"}}}, "atoms_in_the_cell": {"Al": 28, "Ca": 8, "N": 10, "O": 47, "Si": 6}, "density_g_per_cm3": 3.027, "youngs_modulus_gpa": 152.469, "mean_coordination": 4.738, "mean_bond_length_angstrom": 1.954, "formation_energy_ev_per_atom": -2.863, "bulk_modulus_gpa": 113.115, "shear_modulus_gpa": 59.775, "failures": [], "structure_from_the_learned_potential": {"cubic_cell_side_angstrom": 10.544, "positions_angstrom": {"Al": [[6.346, 1.128, 0.617], [8.607, 0.038, 8.02], [9.298, 2.045, 10.006], [8.891, 7.987, 1.061], [2.951, 5.426, 10.196], [4.715, 4.018, 1.807], [10.458, 6.898, 9.429], [8.04, 7.333, 3.996], [6.541, 4.984, 6.096], [5.246, 7.557, 4.344], [8.014, 4.959, 9.06], [0.639, 9.629, 2.051], [6.213, 9.241, 2.054], [3.996, 2.408, 9.967], [9.946, 9.278, 5.448], [6.355, 9.038, 9.794], [7.368, 5.446, 1.77], [1.841, 8.609, 7.248], [0.997, 3.316, 5.787], [5.762, 1.922, 3.24], [1.313, 6.855, 1.763], [0.533, 1.313, 4.255], [5.354, 6.664, 8.717], [4.813, 9.196, 7.168], [8.686, 2.94, 7.058], [4.836, 4.143, 7.842], [1.54, 1.875, 1.263], [3.82, 4.803, 4.528]], "Ca": [[3.267, 9.487, 10.326], [1.272, 2.225, 8.563], [8.825, 0.891, 2.477], [8.094, 7.334, 7.025], [1.116, 6.939, 4.708], [4.063, 2.016, 6.045], [3.044, 9.933, 4.081], [6.913, 0.019, 5.163]], "N": [[2.923, 6.609, 0.99], [8.086, 4.076, 5.762], [1.188, 0.694, 2.657], [3.782, 5.613, 8.513], [10.292, 3.149, 4.06], [9.464, 7.599, 5.004], [6.461, 5.31, 8.001], [5.519, 5.636, 1.863], [6.016, 8.251, 8.126], [10.03, 0.527, 9.005]], "O": [[9.481, 9.358, 1.997], [0.735, 8.456, 8.625], [1.044, 9.675, 0.299], [1.516, 8.3, 2.795], [10.493, 7.013, 0.656], [4.851, 0.887, 4.314], [5.358, 10.111, 0.358], [5.064, 7.444, 10.361], [4.718, 8.248, 2.375], [7.225, 8.578, 0.745], [3.83, 6.486, 4.243], [4.731, 4.479, 6.021], [5.36, 0.348, 7.113], [3.754, 3.963, 0.272], [7.468, 2.125, 4.011], [2.792, 1.338, 0.07], [3.233, 9.344, 7.968], [9.241, 8.554, 9.825], [7.122, 0.018, 8.991], [5.471, 2.435, 1.526], [8.001, 4.346, 2.957], [8.042, 1.596, 0.531], [6.592, 0.389, 2.377], [2.009, 4.383, 4.578], [0.648, 5.627, 2.845], [9.263, 6.088, 8.477], [10.354, 2.577, 6.838], [1.965, 6.891, 6.851], [1.852, 1.758, 5.382], [1.379, 5.732, 9.252], [7.824, 5.218, 0.162], [1.888, 3.369, 2.151], [8.655, 3.282, 8.821], [8.764, 9.45, 6.772], [9.699, 0.27, 4.608], [3.536, 2.859, 8.331], [5.891, 2.762, 7.361], [6.633, 6.489, 5.055], [0.28, 2.473, 0.167], [4.615, 8.798, 5.462], [6.756, 8.617, 3.742], [8.262, 6.863, 2.332], [5.63, 1.805, 9.599], [7.801, 1.371, 7.158], [1.202, 9.235, 5.751], [1.72, 4.279, 7.091], [4.585, 3.55, 3.538]], "Si": [[8.456, 3.494, 4.217], [4.563, 6.915, 1.346], [2.22, 5.621, 7.793], [10.507, 9.588, 9.63], [0.992, 4.112, 3.235], [6.283, 1.327, 8.085]]}}, "structure_relaxed_by_dft": {"cubic_cell_side_angstrom": 10.544, "positions_angstrom": {"Al": [[6.356, 1.131, 0.615], [8.593, 0.023, 8.03], [9.304, 2.055, 10.004], [8.887, 7.984, 1.065], [2.947, 5.416, 10.199], [4.721, 4.022, 1.81], [10.451, 6.898, 9.43], [8.033, 7.334, 4.009], [6.537, 4.981, 6.092], [5.238, 7.555, 4.342], [8.015, 4.968, 9.053], [0.643, 9.629, 2.046], [6.205, 9.247, 2.054], [3.996, 2.403, 9.967], [9.945, 9.273, 5.45], [6.342, 9.031, 9.805], [7.377, 5.457, 1.771], [1.842, 8.604, 7.245], [0.991, 3.321, 5.79], [5.765, 1.918, 3.241], [1.302, 6.849, 1.768], [0.547, 1.299, 4.262], [5.36, 6.661, 8.726], [4.814, 9.197, 7.167], [8.681, 2.938, 7.058], [4.837, 4.138, 7.844], [1.547, 1.882, 1.263], [3.812, 4.803, 4.532]], "Ca": [[3.267, 9.494, 10.311], [1.282, 2.234, 8.547], [8.827, 0.901, 2.485], [8.097, 7.335, 7.029], [1.121, 6.941, 4.708], [4.069, 2.015, 6.027], [3.073, 9.917, 4.057], [6.928, 0.024, 5.16]], "N": [[2.918, 6.588, 1.007], [8.097, 4.089, 5.761], [1.201, 0.693, 2.653], [3.788, 5.614, 8.515], [10.294, 3.141, 4.06], [9.467, 7.591, 5.012], [6.464, 5.313, 7.997], [5.527, 5.646, 1.871], [6.014, 8.25, 8.13], [10.023, 0.525, 9.013]], "O": [[9.482, 9.375, 1.978], [0.726, 8.452, 8.615], [1.05, 9.661, 0.295], [1.509, 8.299, 2.798], [10.488, 7.015, 0.658], [4.85, 0.874, 4.303], [5.355, 10.118, 0.372], [5.05, 7.454, 10.366], [4.7, 8.262, 2.379], [7.218, 8.567, 0.754], [3.818, 6.488, 4.24], [4.728, 4.482, 6.02], [5.356, 0.348, 7.107], [3.767, 3.957, 0.271], [7.462, 2.128, 4.02], [2.794, 1.329, 0.072], [3.233, 9.338, 7.973], [9.234, 8.544, 9.818], [7.11, 0.011, 9.001], [5.491, 2.443, 1.529], [8.006, 4.33, 2.938], [8.052, 1.602, 0.533], [6.602, 0.392, 2.378], [2.008, 4.379, 4.584], [0.643, 5.628, 2.856], [9.272, 6.081, 8.462], [10.349, 2.58, 6.842], [1.972, 6.892, 6.846], [1.852, 1.763, 5.395], [1.381, 5.743, 9.25], [7.827, 5.283, 0.149], [1.893, 3.374, 2.151], [8.645, 3.285, 8.825], [8.754, 9.455, 6.764], [9.704, 0.263, 4.602], [3.539, 2.858, 8.334], [5.891, 2.764, 7.354], [6.627, 6.488, 5.054], [0.292, 2.477, 0.157], [4.607, 8.79, 5.467], [6.745, 8.615, 3.74], [8.272, 6.866, 2.347], [5.631, 1.811, 9.6], [7.801, 1.368, 7.169], [1.202, 9.242, 5.753], [1.72, 4.275, 7.098], [4.58, 3.546, 3.54]], "Si": [[8.457, 3.498, 4.216], [4.554, 6.916, 1.354], [2.23, 5.62, 7.792], [10.503, 9.585, 9.631], [0.987, 4.109, 3.237], [6.28, 1.328, 8.083]]}}, "run_times": ["melt and quench on the learned potential PET-MAD-S 1.6 (with VASP's single points, to correct its pressure), 6 runs (97 to 101 atoms): 5,761 to 8,558 s each on 4 vCPUs (AMD EPYC).", "r²SCAN+rVV10 relaxation in VASP, 6 runs (97 to 101 atoms): 325 to 414 s each on 16 vCPUs (AMD EPYC).", "r²SCAN response to a field in VASP, 4 runs (97 to 101 atoms): 687 to 1,622 s each on 16 vCPUs (AMD EPYC, Intel Xeon).", "r²SCAN+rVV10 force constants in VASP, 4 runs (97 to 101 atoms): 472 to 780 s each on 16 vCPUs (AMD EPYC, Intel Xeon).", "r²SCAN+rVV10 elastic constants in VASP, 6 runs (97 to 101 atoms): 650 to 939 s each on 16 vCPUs (AMD EPYC, Intel Xeon).", "HSE06 levels in VASP, 4 runs (97 to 101 atoms): 129 to 387 s each on 16 vCPUs (AMD EPYC, Intel Xeon).", "r²SCAN optical spectrum in VASP, 4 runs (97 to 101 atoms): 566 to 688 s each on 16 vCPUs (AMD EPYC, Intel Xeon)."]}